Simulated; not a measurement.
{"property": "binding energies and charge levels of a defect pair", "host": "α-quartz SiO₂", "formula": "SiO2", "space_group": "P3_221", "defect": "Mg on a site of Si next to an interstitial K", "symbol": "Mg_Si–K_i", "method": "The defects' values and the gaps are calculated by DFT, and not measured. The main ones are the hybrid HSE06's, with PBE0's and r²SCAN's beside them where those were obtained. The program is the DFT code (and for some runs version 0.2.0), a plane-wave PAW code, at 420 eV, with one mean-value k-point in each supercell. In every functional the cell is held at r²SCAN's lattice, and the host's sites and the distances between them are r²SCAN's. At each charge r²SCAN relaxed many starts in the small cell (sites, bonds made or broken, spins and random moves), and the best of those in the main cell. HSE06 then relaxed the best few at the charges that might be stable, with further starts where a carrier might settle on one atom. PBE0, whose gap is wider, relaxed HSE06's lowest states again. Charged cells have Kumagai and Oba's correction (Phys. Rev. B 89, 195205), by our own code, with the static permittivity. Band edges are the perfect crystal's in the same functional, a hybrid's from a coarse mesh plus r²SCAN's change to a fine one, and they aren't shifted to the measured gap. As a check of the size, r²SCAN's lowest structures were relaxed again in the large cell. There is no spin–orbit coupling, dispersion term or vibrational energy. Each run's spin is collinear and fixed. Open shells with no net spin were tried only on dangling bonds in a covalent crystal, or where some moments had turned over by themselves. Holes on separate anions were mostly tried only with parallel spins, so their net spin is undecided.", "known_error": "Against 60 measured levels of pairs, most of them in Si and none a deep one in an oxide, this method's HSE06 missed by 0.09 eV on average and by at most 0.42, so close levels or spins may be in the wrong order, and 14 of the 60 came out metastable or at or beyond a band's edge. Against 18 measured binding energies HSE06 missed by 0.21 eV on average and by at most 0.74, nearly always binding too strongly. Other functionals' values weren't checked against measurements. Levels in wide-gap oxides and nitrides are probably less sure, since they move with the share of exact exchange. The large cell moved about 95% of r²SCAN's levels and bindings by 0.09 eV or less, though it tends to move a layered host's further. Searching 61 defects again, with three times the random moves, found a lower state in HSE06 for 5 of them, by 0.2 to 0.5 eV, and at 7 of 183 stable charges.", "definitions": "The two parts are nearest neighbours of their kinds of site, and an interstitial lies beside its partner or on an atom beside it. A binding energy is the separate parts' energy less the pair's, so it's positive where they attract. At a fixed charge the parts share it in the cheapest way that their counted states allow, which may leave a hole (h⁺) or an electron (e⁻) to the crystal. At a given Fermi level each has its own stable charge, and electrons come and go at that level. A neutral defect is the lowest of its neutral state and its charged ones with their carriers given to the crystal, at the band's edge or self-trapped. Each charge has the lowest sites, shape and spin that were found for it, so a level may join states on unlike sites. Levels are thermodynamic. Stable charges, structures and unlabelled values are HSE06's. A level at or just beyond an edge is of a localised state, and may lie inside the real gap, above all where HSE06's is too narrow. Another functional's values are for the same charges, from its own valence band, and may lie outside its own gap. They're left out where no such state was obtained in it, or its lowest isn't counted. A state isn't counted if a carrier has over 30% of its weight spread on the far half of the atoms, so shallow, hydrogen-like levels are missing, and such a donor or acceptor shows as charged across the gap. Nor is one in which the host breaks down at an extreme charge, by joining its anions with more holes than the parts bring or by further atoms leaving their sites, though most that have a milder charge's shape do count, as do most pairs with v_O at +2. Such states weren't searched in full. A state's energy is its cell's less the perfect cell's, with its electrons exchanged at the valence band's top and no reservoir for its atoms. Its nearest atoms are in Å from its middle. An atom's moment is the spin in its share of the cell, which can be a neighbour's dangling bond's. A small v is a vacancy.", "notes_with_values_in_HSE06_unless_they_name_another_method": ["Some of these results are doubtful; see the notes after them."], "band_gap_eV": {"HSE06": 7.78, "PBE0": 8.55, "r2SCAN": 6.6}, "binding_energies": {"at_fixed_charge": [{"reaction": "Mg_Si(0) + K_i(+1) → Mg_Si–K_i(+1)", "binding_eV": {"HSE06": 1.91, "PBE0": 1.91, "r2SCAN": 1.53, "r2SCAN_in_the_large_cell": 1.36}}, {"reaction": "Mg_Si(-1) + K_i(+1) → Mg_Si–K_i(0)", "binding_eV": {"HSE06": 1.83, "PBE0": 1.83, "r2SCAN": 1.7, "r2SCAN_in_the_large_cell": 1.79}}, {"reaction": "Mg_Si(-2) + K_i(+1) → Mg_Si–K_i(-1)", "binding_eV": {"HSE06": 2.61, "PBE0": 2.61, "r2SCAN": 2.58, "r2SCAN_in_the_large_cell": 2.65}}], "by_fermi_level_in_HSE06": [{"fermi_level": "the valence band's top", "reaction": "Mg_Si(+1) + K_i(+1) + e⁻ → Mg_Si–K_i(+1)", "doubt": "Undecided, since in HSE06 it would move by -0.5 eV with the rearranged states that aren't counted.", "binding_eV": {"HSE06": 0.75}}, {"fermi_level": "mid-gap", "reaction": "Mg_Si(-2) + K_i(+1) → Mg_Si–K_i(-1)", "binding_eV": {"HSE06": 2.61}}, {"fermi_level": "the conduction band's bottom", "reaction": "Mg_Si(-2) + K_i(-1) → Mg_Si–K_i(-1) + 2 e⁻", "binding_eV": {"HSE06": 0.2}}], "between_neutral_defects_in_HSE06": {"binding_eV": {"HSE06": 7.16}, "with_their_carriers_in_the_crystal": []}}, "stable_charges_in_HSE06": [1, 0, -1], "charge_transition_levels": [{"transition": "(+1/0)", "above_valence_band_eV": {"HSE06": 2.22, "PBE0": 2.62, "r2SCAN": 1.02, "r2SCAN_in_the_large_cell": 0.75}, "below_conduction_band_in_HSE06_eV": 5.56}, {"transition": "(0/-1)", "above_valence_band_eV": {"HSE06": 2.24, "PBE0": 2.63, "r2SCAN": 1.57, "r2SCAN_in_the_large_cell": 1.58}, "below_conduction_band_in_HSE06_eV": 5.54}], "levels_at_or_just_beyond_an_edge_in_HSE06": [{"transition": "(-1/-3)", "above_valence_band_eV": {"HSE06": 7.87, "PBE0": 8.27, "r2SCAN": 7.03, "r2SCAN_in_the_large_cell": 6.9}, "below_conduction_band_in_HSE06_eV": -0.08, "below_conduction_band_in_PBE0_eV": 0.28}], "parts_alone": {"Mg_Si": {"stable_charges_in_HSE06": [1, 0, -1, -2], "charge_transition_levels": [{"transition": "(+1/0)", "above_valence_band_eV": {"HSE06": 1.17, "r2SCAN": 0.16, "r2SCAN_in_the_large_cell": 0.15}, "below_conduction_band_in_HSE06_eV": 6.62}, {"transition": "(0/-1)", "above_valence_band_eV": {"HSE06": 2.14, "PBE0": 2.54, "r2SCAN": 1.19, "r2SCAN_in_the_large_cell": 1.19}, "below_conduction_band_in_HSE06_eV": 5.65}, {"transition": "(-1/-2)", "above_valence_band_eV": {"HSE06": 3.03, "PBE0": 3.41, "r2SCAN": 2.46, "r2SCAN_in_the_large_cell": 2.44}, "below_conduction_band_in_HSE06_eV": 4.76}]}, "K_i": {"stable_charges_in_HSE06": [1, -1], "charge_transition_levels": [{"transition": "(+1/-1)", "above_valence_band_eV": {"HSE06": 6.58, "PBE0": 6.98, "r2SCAN": 5.71, "r2SCAN_in_the_large_cell": 5.63}, "below_conduction_band_in_HSE06_eV": 1.2}], "levels_of_metastable_charges_between": [{"transition": "(+1/0)", "above_valence_band_eV": {"HSE06": 7.47, "r2SCAN": 6.52}, "below_conduction_band_in_HSE06_eV": 0.31}, {"transition": "(0/-1)", "above_valence_band_eV": {"HSE06": 5.69, "r2SCAN": 4.91}, "below_conduction_band_in_HSE06_eV": 2.09}]}}, "states": [{"method": "HSE06", "charge": 1, "stable_for_fermi_levels_eV": [0.0, 2.22], "net_spin_μB": 0, "structure": "One O lies between the sites, with 2 Si at 1.59 to 1.61 Å. One O lies between the sites, with 2 Si at 1.60 to 1.61 Å. One O lies between the sites, with 1 Si at 1.58 Å, 1 Mg at 1.90 Å and 1 K at 2.62 Å. One O lies between the sites, with 1 O at 1.44 Å, 1 Si at 1.71 Å and 1 Mg at 2.10 Å. One O lies between the sites, with 2 Si at 1.60 Å. One O lies between the sites, with 1 O at 1.44 Å, 1 Si at 1.72 Å and 1 K at 2.58 Å. One Mg lies between the sites, with 4 O at 1.89 to 2.17 Å. One K lies between the sites, with 9 O at 2.58 to 3.12 Å, 2 Si at 3.04 to 3.09 Å and 1 Mg at 3.25 Å. One O lies between the sites, with 2 Si at 1.60 Å. One O lies between the sites, with 2 Si at 1.60 Å. A 2-fold site of O is empty, 5.91 Å from the O and 1.54 Å from the O. A 2-fold site of O is empty, 3.48 Å from the O, 5.85 Å from the O and 1.65 Å from the O. A 2-fold site of O is empty. A 4-fold site of Si is empty, 4.60 Å from the O, 6.83 Å from the O and 1.81 Å from the O. A 2-fold site of O is empty, 4.51 Å from the O, 6.61 Å from the O and 3.17 Å from the O. A 2-fold site of O is empty. A 2-fold site of O is empty. A 2-fold site of O is empty, 1.15 Å from the O, 3.40 Å from the O and 4.23 Å from the O. A 2-fold site of O is empty, 1.64 Å from the O, 1.11 Å from the O and 6.52 Å from the O.", "energy_eV": {"HSE06": -2824.321}, "of_which_Kumagai_Oba_correction_eV": 0.485, "nearest_atoms": ["O 3.54 -2.33 -0.63", "O 4.33 -4.64 0.13", "O 0.45 1.65 -0.98", "O 2.19 -0.31 0.34", "O -1.54 6.25 -0.65", "O 3.05 0.78 0.72", "Mg 0.16 0.16 0.16", "K 1.64 2.93 0.97", "O -6.41 -2.29 -0.62", "O -5.55 -4.61 0.11", "Si 2.65 -1.11 -1.10", "Si -6.04 -3.18 0.65", "Si 4.89 -5.42 -1.16", "Si 3.88 -3.21 0.69", "Si -5.02 -5.41 -1.17", "Si -0.24 2.98 -1.48", "Si -1.14 5.19 0.48", "Si 3.82 0.81 2.26", "O 0.18 0.87 1.91", "O -0.90 3.76 -0.21", "O 3.62 2.24 3.02", "O -1.47 -1.24 -0.17", "O -1.38 2.58 -2.57"], "next_state_found": {"method": "HSE06", "higher_by_eV": {"HSE06": 0.06}, "net_spin_μB": 0, "structure": "One O lies between the sites, with 1 O at 1.43 Å, 1 Si at 1.71 Å and 1 K at 2.43 Å. One Mg lies between the sites, with 4 O at 1.85 to 2.21 Å. One K lies between the sites, with 8 O at 2.43 to 2.99 Å and 2 Si at 3.10 Å. A 2-fold site of O is empty, 1.17 Å from the O, 3.10 Å from the Mg and 1.56 Å from the K. A 4-fold site of Si is empty, 1.57 Å from the O, 1.51 Å from the Mg and 1.97 Å from the K. The two empty sites are 1.62 Å apart."}}, {"method": "HSE06", "charge": 0, "stable_for_fermi_levels_eV": [2.22, 2.24], "net_spin_μB": 1, "structure": "One K lies between the sites, with 9 O at 2.43 to 3.08 Å, 1 Mg at 2.78 Å and 2 Si at 3.02 to 3.09 Å. One Mg lies 0.69 Å from a 4-fold site of Si, with 4 O at 1.82 to 2.04 Å. Those two atoms are 2.78 Å apart. Its largest moments, in μB, are 0.59 on O and 0.34 on O.", "energy_eV": {"HSE06": -2822.098}, "of_which_Kumagai_Oba_correction_eV": 0, "nearest_atoms": ["K -0.81 0.86 0.73", "Mg 0.81 -0.86 -0.73", "O -0.23 -1.84 0.39", "O 2.68 -0.93 -0.97", "O -0.35 0.24 -1.74", "O 1.59 0.52 0.56"], "next_state_found": {"method": "HSE06", "higher_by_eV": {"HSE06": 0.04}, "net_spin_μB": 1, "structure": "One K lies between the sites, with 9 O at 2.41 to 3.09 Å, 1 Mg at 2.81 Å and 2 Si at 3.01 to 3.11 Å. One Mg lies 0.69 Å from a 4-fold site of Si, with 4 O at 1.81 to 2.01 Å. Those two atoms are 2.81 Å apart. Its largest moments, in μB, are 0.58 on O and 0.36 on O."}}, {"method": "HSE06", "charge": -1, "stable_for_fermi_levels_eV": [2.24, 7.78], "net_spin_μB": 0, "structure": "One K lies between the sites, with 9 O at 2.39 to 3.01 Å, 1 Mg at 2.78 Å and 1 Si at 3.03 Å. One Mg lies 0.57 Å from a 4-fold site of Si, with 4 O at 1.85 to 1.95 Å. Those two atoms are 2.78 Å apart.", "energy_eV": {"HSE06": -2819.853}, "of_which_Kumagai_Oba_correction_eV": 0.221, "nearest_atoms": ["K -0.93 0.80 0.66", "Mg 0.93 -0.80 -0.66", "O 2.52 -1.38 -1.39", "O -0.27 -1.91 0.24", "O 1.45 0.55 0.62", "O -0.39 0.14 -1.75", "O 2.97 2.69 0.68"], "next_state_found": {"method": "HSE06", "higher_by_eV": {"HSE06": 0.04}, "net_spin_μB": 0, "structure": "One K lies between the sites, with 9 O at 2.34 to 3.08 Å, 1 Mg at 2.84 Å and 1 Si at 2.97 Å. One Mg lies 0.62 Å from a 4-fold site of Si, with 4 O at 1.84 to 1.94 Å. Those two atoms are 2.84 Å apart."}}, {"method": "HSE06", "charge": -2, "stable_for_fermi_levels_eV": null, "net_spin_μB": 1, "structure": "One K lies between the sites, with 7 O at 2.42 to 3.11 Å, 4 Si at 2.93 to 3.06 Å and 1 Mg at 3.05 Å. One Mg lies 0.60 Å from a 4-fold site of Si, with 4 O at 1.85 to 1.94 Å. Those two atoms are 3.05 Å apart. Its largest moments, in μB, are 0.51 on Si and 0.13 on O.", "energy_eV": {"HSE06": -2811.029}, "of_which_Kumagai_Oba_correction_eV": 1.015}, {"method": "HSE06", "charge": -3, "stable_for_fermi_levels_eV": null, "net_spin_μB": 0, "structure": "One Si lies between the sites, with 3 O at 1.69 to 1.74 Å. One O lies between the sites, with 2 Si at 1.72 to 1.77 Å, 1 Mg at 1.96 Å and 1 O at 2.23 Å. One K lies 0.59 Å from a 2-fold site of O, with 9 O at 2.57 to 3.26 Å, 1 Mg at 3.09 Å and 1 Si at 3.18 Å. One Mg lies between the sites, with 4 O at 1.90 to 1.96 Å. A 4-fold site of Si is empty, 4.41 Å from the Si, 3.15 Å from the O and 1.81 Å from the K. A 4-fold site of Si is empty, 1.45 Å from the Si, 6.09 Å from the O and 1.73 Å from the K. The two empty sites are 3.06 Å apart.", "energy_eV": {"HSE06": -2804.119}, "of_which_Kumagai_Oba_correction_eV": 2.411}], "search": {"charges_tried": [-5, -4, -3, -2, -1, 0, 1, 2, 3], "r2SCAN_relaxations_in_the_small_cell": 611, "r2SCAN_relaxations_in_the_main_cell": 59, "HSE06_relaxations": 29}, "host_crystal": {"lattice": "relaxed in r²SCAN", "primitive_cell_Å": ["4.9208 0.0000 0.0000", "-2.4604 4.2615 0.0000", "0.0000 0.0000 5.4165"], "atoms_Å": ["Si 2.3079 0.0000 3.6110", "Si -1.1539 1.9987 1.8055", "Si 1.3064 2.2628 0.0000", "O -1.0889 3.1153 2.9720", "O 0.3069 1.7608 1.1665", "O 0.7820 3.6469 4.7775", "O 3.2424 0.6146 2.4444", "O 1.3715 1.1462 4.2499", "O 2.7673 2.5007 0.6389"], "static_permittivity_in_r2SCAN_xx_yy_zz": [4.4, 4.4, 4.6], "supercells": {"small": {"atoms": 72, "nearest_image_Å": 10.1}, "main": {"atoms": 144, "nearest_image_Å": 13, "matrix": [[-2, 1, 0], [-2, -3, 0], [2, 1, 2]], "k_point": [0.23, -0.23, -0.25]}, "large": {"atoms": 288, "nearest_image_Å": 16.9}}}, "notes_on_the_results": {"notes_with_values_in_HSE06_unless_they_name_another_method": ["Mg_Si–K_i(+1) has more of the host's atoms off their sites than at -1, so its further carriers may be held by the rearranged host as much as by the defect.", "Mg_Si–K_i(+1) moves, in r²SCAN, by +0.33 eV in the large cell, so its energy isn't converged with the size.", "Mg_Si–K_i(-3) has more of the host's atoms off their sites than at -1, so its further carriers may be held by the rearranged host as much as by the defect.", "Mg_Si–K_i(-3) fits a point charge poorly, so its correction may be off by 0.2 eV, by a rough estimate.", "Mg_Si–K_i(+2) has a state in which atoms of the host have joined or left their sites to take the further holes, which isn't counted. It would lie under the less positive charges for a Fermi level below 0.54 eV.", "Mg_Si–K_i(+3) has a state in which atoms of the host have joined or left their sites to take the further holes, which isn't counted. It would lie under the less positive charges for a Fermi level below 0.52 eV.", "Mg_Si(+1) has more of the host's atoms off their sites than at -2, so its further carriers may be held by the rearranged host as much as by the defect.", "Mg_Si(+1) wasn't searched in full, and its shape wasn't carried to further charges or to pairs, so a pair's binding against it may be too weak.", "Mg_Si(0) has more of the host's atoms off their sites than at -2, so its further carriers may be held by the rearranged host as much as by the defect.", "Mg_Si(+2) has a state in which atoms of the host have joined or left their sites to take the further holes, which isn't counted. It would lie under the less positive charges for a Fermi level below 1.37 eV.", "K_i(-1) has more of the host's atoms off their sites than at +1, so its further carriers may be held by the rearranged host as much as by the defect."]}, "run_times": ["search of many r²SCAN relaxations, four at a time, in the small cell, 13 runs (72 to 73 atoms): 381 to 2,869 s each on 16 vCPUs (AMD EPYC).", "r²SCAN relaxation, in the main cell, 60 runs: 29 to 2,118 s each on 8 vCPUs (AMD EPYC, Intel Xeon).", "HSE06 band edges, in the primitive cell (9 atoms): 14 s on 32 vCPUs (AMD EPYC).", "r²SCAN band edges, in the primitive cell, 2 runs (9 atoms): 5 to 16 s each on 32 vCPUs (AMD EPYC).", "HSE06 relaxation, in the main cell, 30 runs: 5 to 19 s each on one H100.", "r²SCAN relaxation, in the large cell: 27 s on 32 vCPUs (AMD EPYC).", "r²SCAN relaxation, in the large cell, 4 runs: 6 to 10 s each on one H100.", "PBE0 relaxation, in the main cell, 5 runs: 5 to 7 s each on one H100.", "PBE0 band edges, in the primitive cell (9 atoms): 12 s on 32 vCPUs (AMD EPYC)."]}